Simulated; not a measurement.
{"formula": "Ta2Se3", "space_group": "P2_1/m", "property": "electron–phonon coupling and superconductivity", "method": {"name": "An attempt at harmonic phonons and their coupling to the electrons by linear response in PBEsol, with spin–orbit coupling, and then at the isotropic Eliashberg equations, with an assumed μ* of 0.13, the conventional value (arXiv:cond-mat/9604124), which we take at the phonons' root mean square energy", "program": "dft"}, "notes": ["The second relaxation has no spin–orbit coupling.", "It's in PBEsol since we don't run r²SCAN's linear response with spin–orbit coupling.", "The remaining notes are on the crystal's structure and ground state.", "A real form can lie above another if it is made at high pressure or temperature. DFT can also misrank two forms, as r²SCAN puts rutile above anatase, and hcp Co above bcc."], "caution": "Some of these results are doubtful; see the notes after them.", "structure": {"cell": {"a": 6.608, "b": 3.427, "c": 9.282, "beta": 104.54}, "sites": [["Ta", "2e", 0.1141, 0.25, 0.1331], ["Ta", "2e", 0.3245, 0.25, 0.5008], ["Se", "2e", 0.5251, 0.25, 0.2953], ["Se", "2e", 0.729, 0.25, 0.0125], ["Se", "2e", 0.9666, 0.25, 0.6579]], "relaxed_in": "r²SCAN", "starting_structure": "a calculated one from the Materials Project"}, "values": {"electron_phonon_coupling_lambda": null, "superconducting_temperature_K": null}, "ground_state": {"method": "r²SCAN", "program": "dft", "energy_above_hull_meV_per_atom": 19, "magnetic_order": "none"}, "notes_on_the_results": {"notes": ["No value is given. Its phonons are real at the calculated wavevectors but come out imaginary between them, as they do in a crystal that is nearly unstable, or on a mesh that is too coarse. There were 2 runs, in which the phonons' mesh, the k-points and the Fermi surface's mesh stood for supercells of the following widths. At 11, 34 and 91 Å, some phonons came out imaginary between the calculated wavevectors, and λ was 0.91. At 13, 27 and 107 Å, some phonons came out imaginary between the calculated wavevectors, and λ was 0.94. No larger mesh was tried, by our limits on a calculation's memory and time.", "The run's numbers follow all the same. They may be far off.", "The DFT code relaxed the crystal again in PBEsol, where its volume is 4.9% smaller. Linear response gave its harmonic phonons and their coupling to the electrons, with spin–orbit coupling, on a mesh that stands for a supercell 13 Å wide. The electrons' smearing of 0.4 eV, with which the phonons were calculated, can hide a weak charge-density wave. For the sums over the Fermi surface, the phonons and their coupling were interpolated onto a much denser mesh.", "Coupling: λ = 0.94, with 0.37 states per eV per atom at PBEsol's Fermi level. The phonons that couple have a logarithmic mean of 6.7 meV and a root mean square of 10.9 meV, so λ⟨ω²⟩ = 111 meV². That product goes inversely as the mass of the atoms that move, so it weighs light atoms most, and compares the strength of scattering only between crystals of like masses. The highest phonon is 35.8 meV.", "Phonons under 5.6 meV give half of λ. By wavevector, the 30% of the zone that couples most strongly gives half. The three lowest of the 30 branches give 70%. By the atoms that move, Ta gives 0.67 and Se gives 0.27.", "Transition: the isotropic Eliashberg equations give 3.8 K with an assumed repulsion of μ* = 0.13 at the phonons' root mean square energy, 4.6 K with 0.10 and 3.0 K with 0.16. McMillan's formula gives 4.1 K, and Allen and Dynes's 4.3 K.", "The anisotropic equations, which let the gap vary over the Fermi surface as it can in a clean crystal, and follow the density of states away from the Fermi level, give 5.1 K. At a quarter of that temperature, the middle 90% of the states at the Fermi level have gaps of 0.30 to 1.18 meV, a spread of 130% of their mean.", "The coupling makes the electrons 1 + λ = 1.94 times as heavy, and with that their heat capacity over the temperature is γ = 8.40 mJ/(mol K²) per formula unit. The bands alone give a plasma energy of E = 1.9 eV and a Fermi speed of v = 0.27 × 10⁶ m/s, in the mean over directions. Without defects, the London penetration depth is then ħc√(1 + λ)/E = 144 nm. Mitrović's fit gives a superconducting gap of Δ = 0.612 meV for the isotropic transition, and so a coherence length of ħv/(πΔ(1 + λ)) = 47.8 nm.", "With an eighth of the points on the mesh for the Fermi surface, λ comes out 2% lower, and the transition 0.1 K lower. The full mesh's density of states is within 3% of the converged one. These numbers are from the run at 13, 27 and 107 Å. At q = (0, 0, 0.5), q = (0, 0.5, 0.5), q = (0.5, 0, −0.5) and q = (0.5, 0.5, −0.5) in the reciprocal axes of the cell that is given, where a distortion would double the primitive cell, the phonons are merely interpolated, so an instability there could be missed. The usual correction of the interpolated phonons, from a finer mesh of k-points, couldn't be had, so they are interpolated plainly, which can put λ a fifth or more off.", "The remaining notes are on the crystal's structure and ground state.", "Another structure of this formula, one built by analogy with a form of Nb₂Te₃, in space group C2/m, lies 6 meV per atom below the crystal."], "on_the_method": {"known_error": "In our tests on 11 heavy superconductors it gave 0.4 to 3.4 times the measured transition temperatures, and typically 0.8 times. Those runs had passed the checks that this one failed."}}, "run_times": {"this_property": ["PBEsol single point, 2 runs (10 atoms): 7 s (48 k-points) and 29 s (480 k-points) on 4 vCPUs (AMD EPYC).", "PBEsol relaxation (10 atoms, 180 k-points, 7 steps): 14 s on 16 vCPUs (AMD EPYC).", "PBEsol+SOC DFPT electron–phonon coupling with its ground state, Boltzmann resistivity and Eliashberg equations, 2 runs (10 atoms): 3.4 h (96 k-points, 12-point q-mesh, 6,144-point fine k- and q-mesh) and 6.8 h (216 k-points, 8-point q-mesh, 4,096-point fine k- and q-mesh) on 60 vCPUs (Intel Xeon).", "Together these used 611 vCPU-hours."]}}